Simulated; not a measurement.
{"formula": "Na4CdUO6", "space_group": "C2/m", "property": "Bader charges", "method": {"name": "r²SCAN, with Bader's analysis of the density", "program": "our DFT code", "known_error": "In our tests on over 100 crystals, our DFT code's and VASP's mean charges of an element differed by 0.01 e in the median, and by about 0.3 e at most, in perchlorates, where our DFT code's match a calculation with all the electrons."}, "notes": ["Sites are numbered by element in the order of the structure's list, and are given only where an element's atoms differ by 0.05 e or more.", "A Bader charge is not an oxidation state: in a salt it's usually smaller, and in an alloy it also counts how the atoms share the space.", "Our own script averages the atoms' charges, and gives any maximum of the density on a bond between two like atoms of a non-metal or metalloid to those atoms.", "The values leave out spin–orbit coupling.", "The remaining notes are on the crystal's structure and ground state.", "Where empty 5f levels set the gap, that in r²SCAN can be far narrower than a hybrid functional's, and we haven't tested it against measurement.", "With spin–orbit coupling a gap in r²SCAN is usually too narrow, so it needn't be nearer the real one than the gap without."], "values": {"mean_charges_e": {"Na": 0.87, "Cd": 1.24, "U": 2.89, "O": -1.27}, "charges_of_unlike_sites_e": {"O1": -1.23, "O2": -1.28}, "mean_basin_volumes_Å3": {"Na": 7.8, "Cd": 15.6, "U": 14.2, "O": 15.5}}, "structure": {"cell": {"a": 5.683, "b": 10.219, "c": 5.651, "beta": 109.85}, "sites": [["Na", "4g", 0, 0.3211, 0], ["Na", "4h", 0, 0.1707, 0.5], ["Cd", "2a", 0, 0, 0], ["U", "2d", 0, 0.5, 0.5], ["O", "4i", 0.2804, 0, 0.7196], ["O", "8j", 0.2337, 0.3532, 0.7358]], "relaxed_in": "r²SCAN", "starting_structure": "a calculated one, made by putting other elements into a structure from the Materials Project or the Crystallography Open Database and relaxing it with the learned potential PET-OMat"}, "ground_state": {"method": "r²SCAN", "program": "our DFT code", "energy_above_hull_meV_per_atom": 16, "magnetic_order": "none"}, "run_times": {"this_property": ["Our DFT code, r²SCAN single point with Bader charges (12 atoms, 294 k-points): 29 s on 4 vCPUs (Intel Xeon)."]}}